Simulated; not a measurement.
{"formula": "Rb2NaInP2", "space_group": "Ibam", "property": "relaxed structure and formation energy", "method": {"name": "r²SCAN+rVV10", "program": "dft"}, "notes": ["A learned potential took the relaxation's first steps, and DFT finished it. No distortion of lower symmetry was looked for, except any that an order of spins or orbitals brings, so the crystal may be unstable against one.", "The hull is built from a list of measured and predicted phases of these elements, in the same method. Most of those were relaxed by a learned potential and then loosely by DFT, which in a few left the potential's cell as it was.", "The formation energy is relative to bcc Rb, bcc Na, fcc In and black P (measured enthalpies usually start from red P or else from white P, which lies higher).", "Our list of phases has no other structure of this formula, so none was compared.", "The gap in r²SCAN+rVV10 is typically 20 to 30% too narrow, by our tests."], "values": {"formation_energy_eV_per_atom": -0.583, "energy_above_hull_meV_per_atom": 0, "cohesive_energy_eV_per_atom": 2.67, "band_gap_eV": 1.48, "gap_is_direct": false, "least_direct_gap_eV": 1.55, "density_g_per_cm3": 3.58, "volume_Å3_per_atom": 28.62, "magnetic_order": "none", "dimensions_of_bonding": 3, "is_polar": false, "nearest_neighbours_Å": {"In–P": 2.64, "Na–P": 2.92, "Rb–P": 3.47}, "neighbours": {"Rb": "5 P at 3.47 to 3.69 Å, 2 Na at 3.54 Å and 2 In at 3.65 Å [1 more P at 4.17 Å]", "Na": "4 P at 2.92 Å, 2 Na at 3.33 Å and 2 In at 3.35 Å [NaP₄ tetrahedron, angles 98 to 120°]", "In": "4 P at 2.64 Å, 2 In at 3.33 Å and 2 Na at 3.35 Å [InP₄ tetrahedron, angles 102 to 114°]", "P": "2 In at 2.64 Å (78° apart), 2 Na at 2.92 Å and 5 Rb at 3.47 to 3.69 Å"}, "lowest_mixture_of_other_formulas": [{"formula": "Rb3InP2", "space_group": "Ibam", "share_of_atoms": 0.667, "formation_energy_eV_per_atom": -0.506, "structure_is_by_analogy": true}, {"formula": "Na3InP2", "space_group": "P2_1/c", "share_of_atoms": 0.333, "formation_energy_eV_per_atom": -0.532, "structure_is_from": "the Materials Project"}], "energy_above_that_mixture_meV_per_atom": -69}, "structure": {"cell": {"a": 6.707, "b": 15.377, "c": 6.661}, "sites": [["Rb", "8j", 0.2326, 0.1763, 0], ["Na", "4a", 0, 0, 0.25], ["In", "4b", 0.5, 0, 0.25], ["P", "8j", 0.2153, 0.4057, 0]], "relaxed_in": "r²SCAN+rVV10", "before_relaxation": {"source": "a calculated one, made by putting other elements into a structure from the Materials Project or the Crystallography Open Database and relaxing it with the learned potential PET-OMat", "space_group": "Ibam", "cell": {"a": 6.819, "b": 15.594, "c": 6.776}, "sites": [["Rb", "8j", 0.2362, 0.1753, 0], ["Na", "4a", 0, 0, 0.25], ["In", "4b", 0.5, 0, 0.25], ["P", "8j", 0.2132, 0.4062, 0]]}}, "notes_on_the_results": {"notes": ["Through its 4 P, Na shares edges with 2 Na and 2 In, and corners with 4 In. Through its 4 P, In shares edges with 2 Na and 2 In, and corners with 4 Na. That count leaves out Rb.", "The relaxed crystal is itself among the listed phases, one from OQMD.", "No moments survive from a start with parallel spins.", "The band gap is indirect, from the zone-boundary point k = (0, 1, 0) to Γ. The least direct gap lies at Γ. Here k is in the reciprocal axes of the conventional cell."], "on_the_method": {"known_error": "On compounds with a large volume per atom in our tests, it missed measured formation enthalpies by 0.06 eV per atom and volumes by 1.7% on average. Its competing phases and elements may have used any of our builds. Put on one zero, their energies agreed within 0.13 meV per atom in nine of ten, but about one magnetic run in fifty ended in another state."}}, "run_times": {"relaxation_and_ground_state": ["The learned potential PET-MAD, first guess at the structure, which DFT may not use (12 atoms): 12 s on 4 vCPUs (AMD EPYC).", "r²SCAN+rVV10 single point, 2 runs (12 atoms): 8 s (32 k-points, spin-polarised) and 16 s (120 k-points) on 4 vCPUs (AMD EPYC).", "r²SCAN+rVV10 relaxation (12 atoms, 32 k-points, 5 steps): 8 s on 16 vCPUs (AMD EPYC).", "r²SCAN+rVV10 single point with band energies (12 atoms, 32 k-points, bands at 60 k-points): 9 s on 16 vCPUs (AMD EPYC).", "r²SCAN+rVV10 single point with band energies (12 atoms, 32 k-points, bands at 15 k-points): 9 s on 4 vCPUs (AMD EPYC).", "Together these used 7.5 vCPU-minutes."]}}